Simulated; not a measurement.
{"formula": "SrCaRu2Si4", "space_group": "Pm", "property": "core-level binding energy in X-ray photoemission", "of": {"line": "Ca 2p3/2"}, "method": {"name": "HSE06 without the valence electrons' spin–orbit coupling, with a core electron lifted to the Fermi level on one atom in a supercell of 32 atoms, and the valence electrons relaxed (ΔSCF)", "program": "dft", "known_error": "In our tests without moments, this calculation in HSE06 missed 25 measured lines of B to Ti by 0.45 eV on average, mostly on the low side."}, "notes": ["The energies are the calculation's own, with no measured line to set their scale. In the supercell, the DFT code's search for a lower state of the electrons was off. Satellites, vibrations and surfaces are left out."], "structure": {"cell": {"a": 4.582, "b": 3.994, "c": 8.355, "beta": 102.56}, "sites": [["Sr", "1a", 0, 0, 0], ["Ca", "1b", 0.1582, 0.5, 0.3949], ["Ru", "1a", 0.6969, 0, 0.5796], ["Ru", "1b", 0.456, 0.5, 0.8048], ["Si", "1a", 0.2458, 0, 0.6822], ["Si", "1a", 0.6101, 0, 0.2886], ["Si", "1b", 0.5477, 0.5, 0.1068], ["Si", "1b", 0.9075, 0.5, 0.6997]], "relaxed_in": "r²SCAN", "starting_structure": "a calculated one from the Open Quantum Materials Database"}, "values": {"binding_energy_from_the_fermi_level_eV": 344.54, "counted_from": "the Fermi level"}, "ground_state": {"method": "r²SCAN", "program": "dft", "energy_above_hull_meV_per_atom": 11, "magnetic_order": "none"}, "notes_on_the_results": {"notes": ["The same calculation in plain r²SCAN gives 347.12 eV. Part of that difference is the core's own, and alike in all of the element's crystals."]}, "run_times": {"this_property": ["HSE06 single point (8 atoms, 144 k-points): 27 s on 16 vCPUs (Intel Xeon).", "HSE06 ΔSCF core-level binding energy from a ground state and a spin-polarised core-hole run (32 atoms, 36 k-points): 21 min on 32 vCPUs (AMD EPYC).", "r²SCAN single point (8 atoms, 144 k-points): 18 s on 4 vCPUs (Intel Xeon).", "r²SCAN ΔSCF core-level binding energy from a ground state and a spin-polarised core-hole run (32 atoms, 36 k-points): 2.5 min on 16 vCPUs (Intel Xeon).", "Together these used 12 vCPU-hours."]}}